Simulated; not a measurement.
{"material": "amorphous SiO₂/largely crystalline HfO₂ with an oxide layer of 75% Ti and 25% Tc", "family": "dipole layers between amorphous silica and largely crystalline hafnia", "design": {"dopant": "Tc", "codopant": "Ti", "share": 75}, "added_cations_1e14_per_cm2": {"Tc": 1.81, "Ti": 5.44}, "method": "Learned potentials made this structure. NEP89 quenched the two films, and PET-MAD relaxed them, and then, with every mass set to 25 u, melted the middle of the stack at 5000 K, held it at 3200 K for 4.5 ps, cooled it to 1400 K in 9 ps and then to 100 K, and relaxed it. r²SCAN at 500 eV (PAW, Γ point, dipole correction) then relaxed it for up to 12 steps, towards 0.12 eV/Å. Atoms tagged 0 stayed where the potentials put them, and those tagged 2 moved as one body. The undoped stacks' and crystalline oxides' values were calculated beforehand in the DFT code, with the same PAW files. A threshold shift is the vacuum step of a blank, which is the same stack with a layer of HfO₂, less this stack's. In trials with Tc alone, no chain of bonds joined the silica to the hafnia in 8 of 11 cells. The shift of such a cell is that of two separate faces with the oxide between them, and not of a bonded gate stack.", "check_against_measurements": "This method missed its check: for six elements, differences between mean shifts were 0.32 V off, where 0.25 was allowed and predicting no change gives 0.44. That supports a large change's direction, and not its size. The other quantities are unchecked. No measured shift was compared for Tc. Measured with Ti alone, in other stacks: about +0.25 V for 1 nm of its oxide (Maeng et al., Applied Physics Letters 96, 082905, 2010).", "limits": "There is no silicon channel, gate metal or fixed charge, and the layer was put at the interface by hand. The potentials have no explicit long-range electrostatics. PET-MAD's energies favour large dipoles more than r²SCAN's do, so it probably exaggerates differences between layers. The slab's free faces can set its gap. The melt's height is fixed by an assumed volume for each oxide, which the added thickness mostly repeats.", "note": "This is one small glass. Its step scatters from glass to glass by 0.6 to 1.2 V, depending on the layer, so only the mean of many is a prediction. A state's shares are as the DFT code divides it among the atoms, and another division would give other shares.", "zero_of_the_shifts": "The blank only adds HfO₂ to HfO₂, which should shift nothing, yet its vacuum step lies 0.26 ± 0.05 V from that of the stack with no layer, for an unknown cause. So the zero of these shifts is unsure by about that much, and those from the blank were mostly more negative than the measured ones.", "threshold_shift_of_all_cells_V": {"mean": -0.349, "standard_error": 0.079, "cells": 114, "mean_from_the_stack_with_no_layer": -0.101}, "r2SCAN": {"vacuum_step_hafnia_less_silica_eV": -1.414, "slab_gap_eV": 1.051, "highest_filled_state_shares": {"Si": 0.0, "O": 0.94, "Hf": 0.05, "Ti": 0.0, "Tc": 0.01}, "lowest_empty_state_shares": {"Si": 0.0, "O": 0.45, "Hf": 0.02, "Ti": 0.04, "Tc": 0.49}, "threshold_shift_V": 0.147, "largest_force_left_eV_per_angstrom": 0.093, "dopants": {"Tc": {"effective_coordination_number": 4.36, "oxygen_bond_angstrom": 1.765, "share_of_its_oxygens_on_Si": 0.0, "share_of_its_oxygens_on_Hf": 0.5}, "Ti": {"effective_coordination_number": 4.35, "oxygen_bond_angstrom": 1.862, "share_of_its_oxygens_on_Si": 0.27, "share_of_its_oxygens_on_Hf": 0.65}}, "Si_O_Si_bridges": 44, "oxygens_on_one_Si": 8, "O_O_bonds": 0}, "structure_from_the_learned_potentials": {"cell_angstrom": [10.5, 10.5, 30.0], "elements": "Si O Si O O O O O O Si O O Si O O O Si O O O Si O O O Si O O O O O Si O Si Si Si Si Si Si O O O O O Si Si O O O Si O O Si O Si Si O O Si O Si O O O O Si O O O O O Si O O O O Hf O O O O Hf O O Hf O Hf Hf O O O O O Hf O Hf O Hf O Hf Hf Hf O Hf O Hf O Hf O Hf O O Hf O O Hf O Hf O O O O O O Hf Hf Hf Hf O O O O Hf O O O O O O O O O Hf O O Ti O O Ti O O Tc O Ti O O O O O Ti O Ti O O O O O Tc O Ti O O", "tags": "110101100111101110000000111110101111000111001001001010011001101110010001122221121222121211112112111212122211222112112211121112211222222211112212111111111111111111111111111", "positions_angstrom": [[0.533, 3.994, 13.807], [9.416, 1.338, 18.803], [9.562, 9.841, 6.626], [3.194, 3.655, 11.709], [8.583, 8.67, 6.018], [0.7, 4.117, 12.203], [1.343, 1.625, 12.066], [3.155, 3.699, 8.181], [9.185, 4.072, 5.921], [3.913, 5.125, 11.596], [2.032, 0.087, 10.016], [0.545, 9.497, 11.848], [8.03, 8.291, 9.711], [2.905, 9.26, 7.913], [4.149, 9.096, 10.27], [6.32, 3.444, 10.364], [2.706, 9.185, 9.512], [1.441, 1.63, 7.616], [7.373, 2.01, 6.1], [2.531, 6.176, 7.631], [7.741, 3.559, 6.552], [5.068, 5.57, 7.91], [2.299, 7.861, 5.69], [6.284, 1.317, 8.372], [1.707, 0.128, 11.617], [1.312, 3.014, 9.901], [9.643, 8.535, 9.666], [5.46, 4.997, 12.057], [5.68, 0.333, 11.718], [8.574, 0.166, 7.642], [4.506, 9.696, 11.763], [7.752, 3.458, 8.207], [4.108, 7.326, 13.635], [7.05, 2.461, 9.309], [6.747, 4.032, 11.85], [7.298, 0.375, 11.363], [7.122, 0.737, 7.115], [2.515, 6.272, 6.013], [0.587, 4.054, 7.636], [3.11, 10.296, 12.374], [6.94, 2.957, 13.064], [3.626, 5.582, 10.051], [2.121, 0.061, 5.712], [1.067, 1.28, 6.047], [8.52, 6.48, 11.901], [4.037, 5.784, 5.536], [10.129, 0.573, 5.713], [1.679, 8.007, 10.05], [3.575, 5.255, 8.465], [0.416, 9.106, 7.137], [9.673, 3.155, 14.078], [7.108, 8.424, 6.716], [8.152, 4.888, 11.889], [5.492, 5.781, 6.35], [1.964, 9.177, 6.587], [7.42, 9.523, 10.513], [4.871, 8.485, 12.763], [1.657, 3.068, 8.353], [7.347, 8.009, 8.276], [1.688, 3.099, 11.455], [7.707, 6.991, 10.597], [6.373, 9.893, 6.557], [3.351, 6.265, 12.621], [5.871, 0.023, 16.81], [0.248, 8.221, 10.831], [0.985, 2.749, 5.338], [1.237, 5.369, 5.465], [7.879, 1.544, 10.368], [6.233, 7.219, 6.084], [6.572, 4.59, 6.024], [0.334, 4.105, 6.035], [10.088, 6.971, 11.667], [7.478, 9.52, 21.202], [2.353, 8.158, 22.841], [0.59, 3.224, 24.656], [4.102, 7.044, 23.128], [5.848, 5.637, 22.642], [0.679, 0.261, 15.246], [4.089, 1.509, 21.084], [7.606, 0.417, 24.593], [6.009, 0.167, 20.56], [4.098, 3.228, 24.655], [0.596, 0.415, 24.599], [4.096, 1.793, 23.13], [4.883, 6.344, 18.547], [0.602, 7.041, 23.135], [0.671, 2.516, 19.15], [7.594, 3.227, 24.652], [7.66, 1.642, 20.986], [7.504, 4.336, 20.54], [0.631, 6.383, 20.956], [2.544, 1.495, 19.044], [9.344, 4.377, 24.229], [0.624, 1.291, 20.857], [5.818, 5.602, 20.475], [2.34, 0.381, 22.644], [9.039, 10.494, 20.514], [6.786, 8.141, 16.073], [7.53, 2.816, 19.215], [2.344, 4.376, 24.23], [0.622, 7.959, 18.708], [5.846, 2.908, 22.834], [9.186, 5.65, 20.527], [4.094, 5.668, 24.596], [0.592, 1.79, 23.127], [4.108, 8.476, 24.656], [9.788, 0.492, 16.856], [3.113, 0.595, 15.912], [5.847, 4.378, 24.224], [7.602, 8.477, 24.654], [5.852, 8.161, 22.833], [2.229, 9.262, 16.066], [7.528, 6.758, 20.971], [9.345, 5.637, 22.649], [9.296, 5.025, 17.263], [7.421, 10.41, 18.949], [9.355, 9.629, 24.225], [9.355, 8.158, 22.841], [0.743, 4.798, 16.941], [1.775, 3.164, 14.503], [5.758, 4.179, 18.84], [0.607, 8.474, 24.662], [8.362, 5.871, 15.776], [4.071, 2.876, 19.515], [2.514, 0.19, 20.556], [7.597, 1.793, 23.123], [5.855, 9.626, 24.225], [1.997, 3.957, 19.826], [4.32, 9.604, 20.234], [5.849, 0.384, 22.642], [7.593, 5.669, 24.602], [7.602, 7.044, 23.129], [4.098, 0.417, 24.598], [2.343, 2.905, 22.844], [9.35, 0.384, 22.638], [2.338, 5.632, 22.646], [9.973, 8.909, 19.957], [8.66, 9.349, 17.155], [4.083, 6.896, 20.941], [3.43, 8.672, 17.542], [0.596, 5.666, 24.606], [2.353, 9.626, 24.23], [4.18, 4.4, 20.833], [9.344, 2.911, 22.836], [2.422, 5.593, 20.58], [8.19, 0.541, 12.71], [7.972, 7.118, 13.295], [1.763, 1.696, 15.622], [0.637, 5.514, 14.37], [3.434, 5.772, 16.342], [4.723, 4.997, 17.304], [2.329, 6.61, 19.02], [1.578, 5.95, 15.861], [8.108, 3.499, 17.454], [0.713, 2.093, 17.113], [9.47, 6.502, 18.65], [5.755, 1.758, 19.189], [5.955, 8.401, 18.646], [3.763, 8.062, 19.192], [3.76, 3.501, 17.489], [7.099, 6.811, 14.868], [2.077, 8.875, 19.862], [0.795, 9.708, 17.591], [8.422, 1.198, 15.516], [2.967, 7.948, 14.648], [5.975, 4.88, 16.221], [6.844, 9.354, 17.489], [9.763, 3.965, 19.449], [8.298, 1.955, 13.896], [5.331, 6.573, 14.394], [0.983, 7.486, 16.557]]}, "structure_after_r2SCAN": {"cell_angstrom": [10.5, 10.5, 30.0], "elements": "Si O Si O O O O O O Si O O Si O O O Si O O O Si O O O Si O O O O O Si O Si Si Si Si Si Si O O O O O Si Si O O O Si O O Si O Si Si O O Si O Si O O O O Si O O O O O Si O O O O Hf O O O O Hf O O Hf O Hf Hf O O O O O Hf O Hf O Hf O Hf Hf Hf O Hf O Hf O Hf O Hf O O Hf O O Hf O Hf O O O O O O Hf Hf Hf Hf O O O O Hf O O O O O O O O O Hf O O Ti O O Ti O O Tc O Ti O O O O O Ti O Ti O O O O O Tc O Ti O O", "tags": "110101100111101110000000111110101111000111001001001010011001101110010001122221121222121211112112111212122211222112112211121112211222222211112212111111111111111111111111111", "positions_angstrom": [[0.108, 3.939, 13.7], [8.82, 1.266, 18.645], [9.562, 9.841, 6.626], [2.96, 3.722, 11.8], [8.583, 8.67, 6.018], [0.365, 3.986, 12.11], [1.219, 1.58, 12.059], [3.155, 3.699, 8.181], [9.185, 4.072, 5.921], [3.734, 5.152, 11.608], [1.922, 0.037, 10.0], [0.482, 9.428, 11.857], [7.983, 8.281, 9.713], [2.905, 9.26, 7.913], [4.054, 9.058, 10.275], [6.194, 3.473, 10.296], [2.625, 9.146, 9.499], [1.441, 1.63, 7.616], [7.373, 2.01, 6.1], [2.531, 6.176, 7.631], [7.741, 3.559, 6.552], [5.068, 5.57, 7.91], [2.299, 7.861, 5.69], [6.284, 1.317, 8.372], [1.606, 0.09, 11.597], [1.277, 2.979, 9.888], [9.586, 8.538, 9.683], [5.283, 5.008, 12.056], [5.565, 0.313, 11.671], [8.574, 0.166, 7.642], [4.399, 9.679, 11.752], [7.752, 3.458, 8.207], [3.834, 7.389, 13.617], [7.001, 2.486, 9.298], [6.555, 4.038, 11.805], [7.175, 0.362, 11.321], [7.122, 0.737, 7.115], [2.515, 6.272, 6.013], [0.587, 4.054, 7.636], [3.017, 10.306, 12.35], [6.647, 2.903, 12.97], [3.545, 5.573, 10.047], [2.121, 0.061, 5.712], [1.067, 1.28, 6.047], [8.417, 6.434, 11.858], [4.037, 5.784, 5.536], [10.129, 0.573, 5.713], [1.602, 7.959, 10.024], [3.575, 5.255, 8.465], [0.416, 9.106, 7.137], [9.295, 3.061, 14.052], [7.108, 8.424, 6.716], [7.982, 4.854, 11.887], [5.492, 5.781, 6.35], [1.964, 9.177, 6.587], [7.336, 9.516, 10.481], [4.741, 8.472, 12.771], [1.657, 3.068, 8.353], [7.347, 8.009, 8.276], [1.513, 3.068, 11.461], [7.635, 6.956, 10.547], [6.373, 9.893, 6.557], [3.141, 6.316, 12.581], [5.251, 0.076, 16.719], [0.181, 8.165, 10.827], [0.985, 2.749, 5.338], [1.237, 5.369, 5.465], [7.784, 1.576, 10.4], [6.233, 7.219, 6.084], [6.572, 4.59, 6.024], [0.334, 4.105, 6.035], [9.996, 6.907, 11.636], [6.819, 9.379, 20.949], [1.697, 7.996, 22.681], [-0.066, 3.063, 24.496], [3.446, 6.882, 22.968], [5.191, 5.476, 22.482], [0.195, 0.244, 15.112], [3.435, 1.351, 20.924], [6.95, 0.256, 24.433], [5.35, 0.059, 20.393], [3.442, 3.067, 24.494], [-0.06, 0.254, 24.439], [3.439, 1.632, 22.97], [4.277, 6.221, 18.339], [-0.054, 6.88, 22.974], [0.035, 2.42, 19.029], [6.937, 3.066, 24.492], [6.997, 1.527, 20.823], [6.87, 4.197, 20.291], [-0.011, 6.244, 20.819], [1.885, 1.369, 18.913], [8.688, 4.215, 24.069], [-0.008, 1.174, 20.722], [5.173, 5.432, 20.314], [1.684, 0.219, 22.484], [8.39, 10.389, 20.343], [6.489, 8.619, 15.534], [6.845, 2.632, 18.997], [1.688, 4.214, 24.07], [-0.034, 7.9, 18.517], [5.189, 2.747, 22.674], [8.537, 5.531, 20.369], [3.438, 5.506, 24.436], [-0.064, 1.629, 22.967], [3.452, 8.315, 24.496], [9.302, 0.41, 16.728], [2.598, 0.584, 15.852], [5.191, 4.216, 24.064], [6.945, 8.315, 24.494], [5.196, 7.999, 22.673], [1.745, 9.242, 15.923], [6.856, 6.601, 20.81], [8.689, 5.475, 22.489], [8.619, 4.954, 17.179], [6.798, 10.44, 18.76], [8.699, 9.468, 24.065], [8.699, 7.997, 22.681], [0.041, 4.754, 16.761], [1.364, 3.242, 14.493], [5.049, 4.026, 18.685], [-0.05, 8.312, 24.502], [7.656, 6.0, 15.82], [3.397, 2.76, 19.384], [1.862, 0.057, 20.394], [6.941, 1.631, 22.963], [5.198, 9.464, 24.064], [1.357, 3.847, 19.69], [3.717, 9.45, 19.988], [5.193, 0.223, 22.482], [6.937, 5.508, 24.441], [6.945, 6.882, 22.969], [3.442, 0.256, 24.438], [1.687, 2.743, 22.684], [8.694, 0.222, 22.478], [1.682, 5.471, 22.486], [9.412, 8.849, 19.837], [8.235, 9.268, 17.139], [3.42, 6.747, 20.758], [2.867, 8.543, 17.396], [-0.06, 5.504, 24.446], [1.697, 9.465, 24.07], [3.528, 4.261, 20.716], [8.688, 2.75, 22.676], [1.759, 5.483, 20.435], [8.023, 0.475, 12.7], [7.821, 7.127, 13.195], [1.259, 1.684, 15.529], [0.049, 5.496, 14.174], [2.829, 5.67, 16.074], [4.02, 4.881, 17.124], [1.644, 6.48, 18.83], [0.927, 5.873, 15.716], [7.425, 3.425, 17.286], [0.167, 2.046, 17.001], [8.847, 6.443, 18.533], [5.052, 1.63, 19.023], [5.563, 8.236, 18.144], [3.073, 7.913, 19.049], [3.033, 3.424, 17.364], [6.762, 7.047, 14.678], [1.454, 8.721, 19.718], [0.312, 9.645, 17.469], [7.876, 1.114, 15.488], [2.658, 8.083, 14.505], [5.288, 4.559, 16.113], [6.355, 9.419, 17.216], [9.152, 3.913, 19.23], [7.913, 1.876, 13.864], [4.984, 6.62, 14.482], [0.426, 7.461, 16.325]]}, "run_times": ["melt and quench of 2 cells with the learned potential PET-MAD, 64 runs (171 atoms): 2,274 to 5,690 s each on 4 vCPUs (AMD EPYC, Intel Xeon).", "r²SCAN relaxation, 128 runs (171 atoms): 137 to 883 s each on 16 vCPUs (AMD EPYC, Intel Xeon).", "HSE06 single point, 3 runs (171 atoms): 1,009 to 1,162 s each on 16 vCPUs (AMD EPYC)."]}